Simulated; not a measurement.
{"formula": "NH4In(HPO3)2", "space_group": "P6_3mc", "property": "second-order optical susceptibility", "method": {"name": "r²SCAN perturbation theory to third order, for the electrons at low frequency with the ions held, on the structure from r²SCAN+rVV10", "program": "The DFT code, with our own scripts for the figures over directions", "known_error": "In our tests on 17 crystals with gaps over 1.5 eV in r²SCAN, a main entry was typically 15% from the one measured with infrared light and at worst 3 times it, in NaNO₂, and small entries were far rougher."}, "notes": ["The response has local fields but no excitons, and keeps r²SCAN's own gap, which is about 5.0 eV on its k-mesh, though a mesh can miss the band edges.", "d is half of χ⁽²⁾, in Voigt's notation with x along a and z along c. Symmetry, and Kleinman's at low frequency, gives the entries that aren't listed, and all change sign in the inverted crystal.", "A powder's d is Kurtz and Perry's root mean square over orientations, which ignores phase matching. The largest d is a size, without its sign.", "Miller's ratio is the powder's d over the cube of the mean linear susceptibility.", "The groups that contain hydrogen are held in one orientation here. In a real crystal such groups often turn or are disordered, which can average their share of the effect away.", "The remaining notes are on the crystal's structure and ground state.", "The gap in r²SCAN+rVV10 is typically 20 to 30% too narrow, by our tests."], "caution": "Some of these results are doubtful; see the notes after them.", "values": {"powder_d_pm_per_V": 0.13, "largest_d_with_pump_and_harmonic_polarised_alike_pm_per_V": 0.23, "light_polarised_for_that_d": "along c", "d_pm_per_V": {"d33": 0.23, "d31": 0.06}, "refractive_indices_for_light_polarised": {"across c": 1.626, "along c": 1.558}, "miller_ratio_pm_per_V": 0.034}, "structure": {"cell": {"a": 5.456, "c": 13.004}, "sites": [["N", "2b", "1/3", "2/3", 0], ["H", "2a", 0, 0, 0.2439], ["H", "2b", "1/3", "2/3", 0.4384], ["H", "2b", "1/3", "2/3", 0.9214], ["H", "6c", 0.4354, 0.5646, 0.0266], ["In", "2b", "1/3", "2/3", 0.7013], ["P", "2a", 0, 0, 0.1364], ["P", "2b", "1/3", "2/3", 0.3307], ["O", "6c", 0.1542, 0.8458, 0.5996], ["O", "6c", 0.4886, 0.5114, 0.2998]], "relaxed_in": "r²SCAN+rVV10", "starting_structure": "a measured one from the Crystallography Open Database"}, "ground_state": {"method": "r²SCAN+rVV10", "program": "dft", "energy_above_hull_meV_per_atom": 12, "magnetic_order": "none"}, "notes_on_the_results": {"notes": ["A vibration at Γ is imaginary, at 339i cm⁻¹, so in r²SCAN+rVV10 the crystal would distort, unless zero-point motion or heat holds it. The values are for the structure as it stands."]}, "run_times": {"this_property": ["r²SCAN DFPT Raman tensors and χ⁽²⁾ with their ground state (32 atoms, 18 k-points, 32-point k-mesh for the density and further k-points of its own for the field's response): 73 s on 16 vCPUs (AMD EPYC)."]}}